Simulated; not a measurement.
{"material": "amorphous SiO₂/largely crystalline HfO₂ with an oxide layer of 75% Sr and 25% Ga", "family": "dipole layers between amorphous silica and largely crystalline hafnia", "design": {"dopant": "Sr", "codopant": "Ga", "share": 25}, "added_cations_1e14_per_cm2": {"Ga": 1.81, "Sr": 5.44}, "method": "Learned potentials made this structure. NEP89 quenched the two films, and PET-MAD relaxed them, and then, with every mass set to 25 u, melted the middle of the stack at 5000 K, held it at 3200 K for 4.5 ps, cooled it to 1400 K in 9 ps and then to 100 K, and relaxed it. r²SCAN at 500 eV (PAW, Γ point, dipole correction) then relaxed it for up to 12 steps, towards 0.12 eV/Å. Atoms tagged 0 stayed where the potentials put them, and those tagged 2 moved as one body. The undoped stacks' and crystalline oxides' values were calculated beforehand in the DFT code, with the same PAW files. A threshold shift is the vacuum step of a blank, which is the same stack with a layer of HfO₂, less this stack's.", "check_against_measurements": "This method missed its check: for six elements, differences between mean shifts were 0.32 V off, where 0.25 was allowed and predicting no change gives 0.44. That supports a large change's direction, and not its size. The other quantities are unchecked. No measured shift was compared for Ga. Measured with Sr alone, in other stacks: the most negative of five caps of unknown dose (Kirsch et al., Applied Physics Letters, 2008), whose shifts were 0.25 to 0.6 V in size (Sivasubramani et al., VLSI Symposium 2007).", "limits": "There is no silicon channel, gate metal or fixed charge, and the layer was put at the interface by hand. The potentials have no explicit long-range electrostatics. PET-MAD's energies favour large dipoles more than r²SCAN's do, so it probably exaggerates differences between layers. The slab's free faces can set its gap. The melt's height is fixed by an assumed volume for each oxide, which the added thickness mostly repeats.", "note": "This is one small glass. Its step scatters from glass to glass by 0.6 to 1.2 V, depending on the layer, so only the mean of many is a prediction. A state's shares are as the DFT code divides it among the atoms, and another division would give other shares.", "zero_of_the_shifts": "The blank only adds HfO₂ to HfO₂, which should shift nothing, yet its vacuum step lies 0.26 ± 0.05 V from that of the stack with no layer, for an unknown cause. So the zero of these shifts is unsure by about that much, and those from the blank were mostly more negative than the measured ones.", "threshold_shift_of_all_cells_V": {"mean": -0.777, "standard_error": 0.074, "cells": 128, "mean_from_the_stack_with_no_layer": -0.512}, "r2SCAN": {"vacuum_step_hafnia_less_silica_eV": -1.12, "slab_gap_eV": 3.685, "highest_filled_state_shares": {"O": 0.94, "Si": 0.01, "Hf": 0.01, "Sr": 0.01, "Ga": 0.02}, "lowest_empty_state_shares": {"O": 0.39, "Si": 0.0, "Hf": 0.61, "Sr": 0.0, "Ga": 0.0}, "threshold_shift_V": -0.734, "largest_force_left_eV_per_angstrom": 0.211, "dopants": {"Ga": {"effective_coordination_number": 3.89, "oxygen_bond_angstrom": 1.844, "share_of_its_oxygens_on_Si": 0.62, "share_of_its_oxygens_on_Hf": 0.12}, "Sr": {"effective_coordination_number": 4.8, "oxygen_bond_angstrom": 2.464, "share_of_its_oxygens_on_Si": 0.58, "share_of_its_oxygens_on_Hf": 0.42}}, "Si_O_Si_bridges": 42, "oxygens_on_one_Si": 12, "O_O_bonds": 0}, "structure_from_the_learned_potentials": {"cell_angstrom": [10.5, 10.5, 29.0], "elements": "O O O O O O O O O O Si O O Si O Si O Si Si Si O O Si O Si Si O O O O O O O O O Si Si Si Si O O O O Si Si Si Si O O O O O O Si O Si Si Si O Si Si O O O Si O O O O O O O Hf O O Hf O O O Hf Hf O Hf O Hf Hf Hf Hf O Hf O O Hf O O O Hf Hf Hf O O O O O O O O O O O O Hf Hf O Hf Hf O O O Hf O O Hf O O O O O Hf O O O O O O Hf O O Hf O O O O Hf Sr O Sr O O O Sr Sr O O Ga O Ga O O Sr Sr", "tags": "00000010100110011001011100111000000101111111001101010010101110101011111111121122221111221121212211222221111222121122121111112121212212212211222211111111111111111", "positions_angstrom": [[5.554, 1.892, 6.206], [6.562, 4.452, 5.698], [10.26, 9.547, 7.643], [0.335, 1.472, 8.762], [4.855, 10.169, 7.57], [3.696, 0.195, 5.23], [10.192, 4.027, 11.209], [0.95, 10.071, 5.316], [1.751, 5.831, 12.262], [6.982, 8.707, 7.671], [5.445, 3.518, 6.5], [5.863, 6.398, 12.437], [4.714, 0.608, 11.338], [2.313, 3.588, 6.134], [0.058, 5.784, 7.909], [3.245, 7.317, 9.301], [0.028, 7.205, 14.504], [0.138, 5.9, 6.294], [1.889, 1.726, 8.366], [6.248, 7.635, 13.409], [4.656, 7.613, 8.475], [0.002, 6.935, 10.162], [2.842, 4.481, 16.004], [8.061, 3.763, 9.515], [2.177, 0.62, 5.69], [10.296, 10.442, 8.972], [7.793, 4.639, 11.964], [3.023, 2.444, 12.276], [7.326, 10.38, 11.843], [8.821, 9.131, 5.613], [3.919, 3.954, 6.042], [5.776, 3.847, 8.09], [0.394, 7.495, 5.944], [2.238, 0.575, 7.298], [6.264, 9.827, 5.43], [5.835, 9.943, 11.443], [7.304, 8.705, 6.058], [3.212, 1.184, 11.314], [0.942, 6.671, 8.963], [9.797, 4.182, 18.615], [8.873, 0.102, 9.731], [6.111, 5.403, 10.115], [0.945, 8.355, 12.174], [1.561, 7.286, 15.055], [7.601, 5.665, 6.14], [6.919, 4.729, 8.894], [8.666, 0.549, 11.289], [5.565, 7.47, 14.815], [7.612, 5.646, 7.762], [1.948, 7.936, 8.481], [9.173, 5.46, 5.693], [5.872, 9.316, 9.967], [2.057, 3.175, 7.681], [10.387, 9.056, 6.1], [0.861, 9.802, 9.981], [5.102, 0.3, 6.086], [6.2, 5.022, 11.715], [5.566, 8.991, 8.436], [3.248, 7.705, 10.932], [0.856, 9.821, 11.576], [8.696, 3.612, 11.01], [7.103, 7.134, 5.603], [5.273, 3.838, 12.194], [1.957, 2.213, 5.267], [2.246, 7.315, 12.227], [1.336, 4.87, 5.784], [2.48, 5.83, 9.264], [5.475, 8.935, 12.662], [4.988, 9.649, 16.337], [3.788, 4.108, 14.765], [2.745, 1.65, 9.78], [10.022, 0.094, 12.102], [4.917, 3.107, 18.515], [10.074, 9.543, 17.958], [3.233, 7.306, 18.102], [1.391, 7.324, 22.238], [2.657, 7.663, 13.796], [10.21, 1.686, 18.013], [8.39, 5.958, 23.714], [10.141, 4.659, 23.343], [4.893, 2.075, 22.241], [4.893, 5.956, 23.71], [10.361, 5.832, 19.608], [8.286, 7.473, 16.381], [1.225, 3.026, 18.375], [8.471, 8.243, 18.196], [6.639, 9.908, 23.34], [6.643, 4.662, 23.341], [1.65, 4.673, 19.427], [6.726, 0.362, 19.623], [6.639, 8.435, 21.948], [1.486, 7.118, 20.104], [1.39, 2.073, 22.242], [6.846, 4.352, 18.287], [1.389, 8.764, 23.763], [8.388, 0.706, 23.717], [4.867, 8.734, 17.965], [10.1, 0.328, 19.626], [10.138, 9.91, 23.341], [3.142, 3.185, 21.956], [10.141, 3.185, 21.955], [8.388, 8.765, 23.76], [4.894, 3.515, 23.767], [1.346, 9.809, 19.835], [3.128, 2.122, 18.3], [4.885, 7.116, 20.184], [8.387, 6.759, 19.884], [4.887, 0.706, 23.713], [10.141, 8.435, 21.951], [3.14, 8.436, 21.951], [6.448, 1.776, 18.057], [8.39, 7.323, 22.236], [3.229, 5.977, 19.578], [6.299, 7.099, 18.076], [4.89, 7.324, 22.236], [3.142, 4.659, 23.343], [1.316, 1.843, 20.102], [1.391, 5.954, 23.711], [10.368, 7.055, 18.115], [6.449, 5.888, 19.632], [8.372, 2.582, 16.177], [8.91, 10.049, 15.028], [1.454, 8.498, 18.177], [2.991, 9.856, 18.007], [8.391, 3.516, 23.767], [8.441, 9.69, 19.98], [10.138, 5.906, 21.755], [8.36, 1.81, 19.968], [8.391, 2.073, 22.243], [4.906, 1.872, 20.145], [1.39, 3.513, 23.77], [3.133, 0.657, 21.756], [2.073, 5.898, 15.723], [3.141, 5.908, 21.756], [10.136, 0.657, 21.758], [3.102, 0.521, 19.623], [4.89, 8.764, 23.764], [6.638, 0.658, 21.756], [8.318, 2.875, 18.074], [4.909, 9.895, 19.664], [1.388, 0.705, 23.715], [6.642, 5.908, 21.753], [6.643, 3.186, 21.954], [3.139, 9.911, 23.341], [10.282, 1.261, 15.591], [8.426, 2.105, 11.51], [6.773, 0.597, 15.732], [2.248, 0.048, 11.997], [3.855, 4.569, 17.336], [4.988, 1.407, 14.306], [6.504, 5.769, 16.066], [3.782, 9.754, 14.455], [7.882, 7.688, 13.443], [6.942, 9.614, 18.012], [4.402, 2.896, 13.531], [1.666, 8.534, 16.076], [8.995, 8.268, 14.889], [1.631, 3.417, 16.405], [4.784, 4.605, 19.829], [1.975, 4.074, 10.827], [9.77, 6.301, 12.277]]}, "structure_after_r2SCAN": {"cell_angstrom": [10.5, 10.5, 29.0], "elements": "O O O O O O O O O O Si O O Si O Si O Si Si Si O O Si O Si Si O O O O O O O O O Si Si Si Si O O O O Si Si Si Si O O O O O O Si O Si Si Si O Si Si O O O Si O O O O O O O Hf O O Hf O O O Hf Hf O Hf O Hf Hf Hf Hf O Hf O O Hf O O O Hf Hf Hf O O O O O O O O O O O O Hf Hf O Hf Hf O O O Hf O O Hf O O O O O Hf O O O O O O Hf O O Hf O O O O Hf Sr O Sr O O O Sr Sr O O Ga O Ga O O Sr Sr", "tags": "00000010100110011001011100111000000101111111001101010010101110101011111111121122221111221121212211222221111222121122121111112121212212212211222211111111111111111", "positions_angstrom": [[5.554, 1.892, 6.206], [6.562, 4.452, 5.698], [10.26, 9.547, 7.643], [0.335, 1.472, 8.762], [4.855, 10.169, 7.57], [3.696, 0.195, 5.23], [10.439, 4.285, 10.885], [0.95, 10.071, 5.316], [1.936, 6.009, 12.359], [6.982, 8.707, 7.671], [5.445, 3.518, 6.5], [6.398, 6.5, 12.497], [4.45, 0.316, 11.414], [2.313, 3.588, 6.134], [0.058, 5.784, 7.909], [3.225, 7.39, 9.292], [0.435, 7.513, 14.714], [0.138, 5.9, 6.294], [1.889, 1.726, 8.366], [6.633, 7.777, 13.457], [4.656, 7.613, 8.475], [-0.026, 7.089, 10.147], [3.353, 4.809, 15.934], [8.084, 3.743, 9.464], [2.177, 0.62, 5.69], [10.296, 10.442, 8.972], [8.086, 4.656, 11.886], [3.277, 2.482, 12.271], [7.136, 10.957, 11.624], [8.821, 9.131, 5.613], [3.919, 3.954, 6.042], [5.776, 3.847, 8.09], [0.394, 7.495, 5.944], [2.238, 0.575, 7.298], [6.264, 9.827, 5.43], [5.852, 10.021, 11.386], [7.304, 8.705, 6.058], [3.113, 1.202, 11.348], [0.912, 6.702, 8.976], [10.341, 4.792, 18.828], [8.834, 0.126, 9.647], [6.235, 5.462, 10.15], [1.045, 8.438, 12.219], [2.0, 7.638, 15.152], [7.601, 5.665, 6.14], [6.919, 4.729, 8.894], [8.657, 0.661, 11.177], [5.84, 7.662, 14.813], [7.612, 5.646, 7.762], [1.93, 7.971, 8.458], [9.173, 5.46, 5.693], [5.935, 9.346, 9.943], [2.057, 3.175, 7.681], [10.387, 9.056, 6.1], [0.839, 9.821, 10.012], [5.102, 0.3, 6.086], [6.504, 5.103, 11.737], [5.566, 8.991, 8.436], [3.319, 7.843, 10.901], [0.733, 9.865, 11.607], [8.976, 3.715, 10.835], [7.103, 7.134, 5.603], [5.518, 3.982, 12.232], [1.957, 2.213, 5.267], [2.405, 7.502, 12.27], [1.336, 4.87, 5.784], [2.465, 5.903, 9.308], [5.874, 9.008, 12.64], [5.636, 9.949, 16.43], [3.718, 4.227, 14.499], [2.74, 1.683, 9.793], [9.754, -0.168, 12.06], [5.477, 3.7, 18.567], [10.64, 10.192, 18.036], [3.769, 7.898, 18.275], [1.948, 7.988, 22.423], [2.939, 7.986, 13.759], [10.758, 2.289, 18.252], [8.948, 6.622, 23.899], [10.699, 5.322, 23.528], [5.451, 2.738, 22.426], [5.451, 6.619, 23.895], [10.898, 6.469, 19.775], [8.768, 8.026, 16.588], [1.743, 3.662, 18.577], [9.044, 8.871, 18.344], [7.197, 10.571, 23.525], [7.201, 5.326, 23.526], [2.227, 5.37, 19.509], [7.263, 0.998, 19.813], [7.197, 9.099, 22.133], [1.996, 7.793, 20.301], [1.948, 2.737, 22.427], [7.438, 4.931, 18.491], [1.947, 9.428, 23.948], [8.946, 1.369, 23.903], [5.432, 9.305, 18.17], [10.67, 0.95, 19.83], [10.696, 10.573, 23.526], [3.699, 3.848, 22.142], [10.699, 3.849, 22.14], [8.945, 9.428, 23.945], [5.452, 4.179, 23.952], [1.914, 10.436, 19.953], [3.668, 2.759, 18.503], [5.453, 7.774, 20.377], [8.929, 7.393, 20.025], [5.445, 1.369, 23.898], [10.699, 9.098, 22.136], [3.698, 9.1, 22.136], [6.999, 2.344, 18.2], [8.948, 7.987, 22.421], [3.742, 6.697, 19.852], [6.778, 7.642, 18.237], [5.448, 7.987, 22.421], [3.7, 5.322, 23.528], [1.876, 2.488, 20.31], [1.949, 6.618, 23.896], [10.931, 7.689, 18.282], [6.986, 6.49, 19.788], [8.952, 3.002, 16.375], [9.36, 10.436, 15.096], [2.026, 9.115, 18.275], [3.558, 10.483, 18.111], [8.949, 4.18, 23.953], [9.03, 10.316, 20.137], [10.696, 6.57, 21.94], [8.896, 2.439, 20.157], [8.949, 2.736, 22.428], [5.492, 2.541, 20.31], [1.948, 4.176, 23.956], [3.691, 1.321, 21.942], [2.697, 6.32, 15.801], [3.698, 6.572, 21.942], [10.694, 1.32, 21.943], [3.659, 1.157, 19.784], [5.448, 9.427, 23.949], [7.196, 1.321, 21.942], [8.882, 3.438, 18.238], [5.436, 10.549, 19.845], [1.945, 1.368, 23.9], [7.2, 6.571, 21.938], [7.201, 3.85, 22.139], [3.697, 10.574, 23.526], [10.841, 1.462, 15.952], [8.982, 2.202, 11.4], [7.253, 1.114, 15.807], [1.915, 0.37, 12.076], [4.712, 4.776, 16.922], [5.347, 1.6, 14.347], [7.013, 6.292, 16.269], [4.326, 9.879, 14.6], [8.258, 7.885, 13.656], [7.462, 10.186, 18.242], [4.638, 2.998, 13.518], [2.196, 8.934, 16.139], [9.426, 8.647, 14.985], [2.147, 3.939, 16.648], [5.235, 5.295, 19.756], [2.279, 4.214, 10.963], [9.981, 6.401, 12.323]]}, "run_times": ["melt and quench of 2 cells with the learned potential PET-MAD, 64 runs (161 atoms): 2,079 to 7,228 s each on 4 vCPUs (AMD EPYC, Intel Xeon).", "r²SCAN relaxation, 128 runs (161 atoms): 100 to 903 s each on 16 vCPUs (AMD EPYC, Intel Xeon).", "HSE06 single point, 4 runs (161 atoms): 386 to 603 s each on 16 vCPUs (AMD EPYC)."]}